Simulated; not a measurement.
{"formula": "MgGaSn", "space_group": "P-1", "property": "plasma frequency and Fermi velocity", "method": {"name": "r²SCAN", "program": "The DFT code and BoltzTraP2 26.3.1", "known_error": "In our tests on 28 metals, its plasma frequencies missed the measured ones by 13% in the median and were mostly too high, most of all in the magnets Fe and FeSn, at 1.7 and 2.6 times the measured."}, "notes": ["BoltzTraP2 interpolated the bands from 12602 irreducible k-points. The sums over the Fermi surface are at 300 K, without spin–orbit coupling. The plasma frequency is Drude's, unscreened. All electrons are taken to have one mean free path λ, which isn't calculated. Correlations that make electrons heavier are left out.", "The remaining notes are on the crystal's structure and ground state.", "r²SCAN puts grey tin, the reference for Sn, about 0.1 eV per atom too far below white tin, the metal (against the real difference in Mehl et al., arXiv:2010.07168). So a metal's formation energy can be about 0.1 eV too high for each Sn atom, as our fit to measured intermetallics also finds, with a wide scatter. That changes its energy above the hull only where elemental Sn is a competing phase."], "caution": "The crystal's structure or ground state is in some doubt; see the notes after the results.", "values": {"plasma_frequency_eV": 5.97, "rms_fermi_velocity_1e5_m_per_s": 9.98, "resistivity_times_mean_free_path_1e-16_ohm_m2": 14.8, "lowest_plasma_frequency_eV": 4.86, "highest_plasma_frequency_eV": 7.21, "resistivity_times_mean_free_path_along_best_axis_1e-16_ohm_m2": 11.0, "resistivity_times_mean_free_path_along_worst_axis_1e-16_ohm_m2": 19.9}, "structure": {"cell": {"a": 4.461, "b": 5.478, "c": 5.953, "alpha": 73.27, "beta": 80.01, "gamma": 79.82}, "sites": [["Mg", "2i", 0.1495, 0.1532, 0.1339], ["Ga", "2i", 0.3235, 0.6145, 0.158], ["Sn", "2i", 0.3036, 0.2211, 0.5927]], "relaxed_in": "r²SCAN", "starting_structure": "a calculated one from the Alexandria database"}, "ground_state": {"method": "r²SCAN", "program": "dft", "energy_above_hull_meV_per_atom": 120, "magnetic_order": "none"}, "notes_on_the_results": {"notes": ["The plasma frequency is 7.21 eV at 11° from [1−1−1], 5.59 at 13° from [01−1] and 4.86 at 16° from [110], with a root mean square of 5.97. On their own k-mesh, these sums have 0.31 states per eV and atom at the Fermi level.", "The resistivity times λ is 11.0 × 10⁻¹⁶ Ω m² at 13° from [1−1−1], 16.3 at 14° from [01−1] and 19.9 at 14° from [110], with a harmonic mean of 14.8.", "The remaining notes are on the crystal's structure and ground state.", "The crystal's relaxation moved far from the starting structure.", "Another structure of this formula, one built by analogy with a form of CaGaSn, in space group P6_3/mmc, lies 13 meV per atom below the crystal."]}, "run_times": {"this_property": ["r²SCAN single point with band energies, 13 runs (6 atoms, 360 k-points): from 7 s (bands at 309 k-points) to 34 s (bands at 3,150 k-points) on 16 vCPUs, summing to 3.9 min.", "BoltzTraP2, band interpolation and Boltzmann transport, 3 runs (6 atoms, 5 bands): from 7 s (309 irreducible k-points) to 22 s (2,206 irreducible k-points) on 4 vCPUs (AMD EPYC), summing to 36 s.", "BoltzTraP2, band interpolation and Boltzmann transport, 2 runs (6 atoms, 5 bands): 66 s (5,986 irreducible k-points) and 6.2 min (12,602 irreducible k-points) on 32 vCPUs.", "Together these used 5.0 vCPU-hours."]}}